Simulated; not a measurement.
{"molecule": "IrOF3", "what": "The cross section and rate for the ionisation of trifluorooxoiridium by electrons, with its polarisability, in the gas", "formula": "F3IrO", "about": "Each species is calculated as one molecule in vacuum, in its lowest form found. Molecules are chosen to fill series, and some have never been made.", "series": ["The ions of MOF3, in the gas", "The ions of Ir(O)X3, in the gas", "The ions of IrOFₙ, in the gas"], "method": {"structure": "The lowest form found of the neutral, a singlet, from starts that the learned potential OrbMol-v2 proposed. It was relaxed in ωB97X-D3(BJ), in PySCF.", "cross_section": "The binary-encounter-Bethe (BEB) model of Kim and Rudd (Phys. Rev. A 50, 3954), a formula with no fitted constant, on the binding and kinetic energies of Hartree–Fock orbitals from PySCF 2.15.1. Those are in def2-TZVP. The level with the largest share (98%) of the orbital that ωB97X-D3(BJ)'s ion lacks is moved to ωB97M-V's vertical ionisation energy, as is any that lies above that, and the others keep Hartree–Fock's energies, which are often too deep. The rates depend strongly on those levels, so they're rougher than the peak. It's the total over all the ions that a collision gives, but leaves out excitation followed by autoionisation. Orbitals of like energies are listed together. Atoms beyond Ne have that basis uncontracted, and SBKJC core potentials, after Huo and Kim (Chem. Phys. Lett. 319, 576). Ionisation from those cores is left out.", "on_G₀W₀'s_levels": "The same sum, on ωB97X-D3(BJ)'s orbitals in that basis, with their binding energies from PySCF's G₀W₀ (density-fitted, by analytic continuation), and with no level moved. Each estimates a band of the photoelectron spectrum, without spin–orbit coupling, though beyond about 20 eV a real band often breaks up into satellites. Levels that DFT puts deeper than 40 eV only keep DFT's energies, and are marked so. A level's make-up is Löwdin's, in the free atoms' orbitals.", "dipole_and_polarisability": "ωB97M-V without its VV10 term, in PySCF, with all electrons in x2c-TZVPPall and diffuse functions. The polarisability is the electronic part alone, from the dipole in small static fields."}, "checks_against_measurements": ["On 1 measured peak cross section of a transition metal's compound, BEB on Hartree–Fock's levels is off by 0.30 Å² (2.0%), but that is too few to judge. BEB on G₀W₀'s levels is off by 9.7%.", "The rates, and the cross sections away from the peak, aren't checked.", "On 23 measured first photoelectron bands of transition metals' compounds (mostly closed shells), G₀W₀ is off by a mean of 0.25 eV (2.6%) and at most 0.7 eV, which passes the limit of 5% that was set beforehand. Their deeper levels aren't checked.", "On 16 measured polarisabilities (of hydrides, halides, three metallocenes and OsO4), ωB97M-V is off by a mean of 0.31 Å³ (3.6%), which passes the limit of 6% that was set beforehand, as do its trends. It had no case like this one, so this counts as unchecked."], "doubts": ["Some of these results are doubtful; see the notes after them."], "vertical_ionisation_energy_eV": {"ωB97M-V": 11.93, "PBE0-D3(BJ)": 11.67, "r²SCAN-D4": 11.19, "B2GP-PLYP-D3(BJ)": 11.76, "CCSD(T)": 11.8}, "Hartree–Fock_orbitals_[binding_eV,kinetic_eV,electrons]": [[14.5, 65.3, 2], [14.6, 83.7, 2, "moved to the ionisation energy"], [16.6, 81.8, 2], [17.4, 83.8, 4], [17.8, 76.9, 4], [18.3, 80.8, 4], [19.9, 67.5, 4], [20.7, 73.1, 2], [21.3, 64.3, 2], [22.1, 70.9, 2], [38.6, 84.5, 2], [42.8, 106.4, 4], [43.5, 102.7, 2], [73.8, 60.8, 6], [121.6, 46.2, 2], [564.9, 794.7, 2], [716.0, 1013.5, 6]], "BEB_cross_section_Å²": {"12 eV": 0.00315, "15 eV": 0.162, "20 eV": 0.874, "30 eV": 3.32, "50 eV": 6.09, "70 eV": 7.29, "100 eV": 7.9, "200 eV": 7.35, "500 eV": 4.91, "1000 eV": 3.14}, "its_peak": {"eV": 116, "Å²": 7.95}, "BEB_rate_coefficient_for_Maxwellian_electrons_m³_per_s": {"kT = 2 eV": {"value": 2.7e-17, "with_the_methods'_highest_and_lowest_ionisation_energies": [2.7e-17, 3.7e-17]}, "kT = 3 eV": {"value": 3.6e-16, "with_the_methods'_highest_and_lowest_ionisation_energies": [3.6e-16, 4.3e-16]}, "kT = 5 eV": {"value": 3.9e-15, "with_the_methods'_highest_and_lowest_ionisation_energies": [3.9e-15, 4.2e-15]}, "kT = 10 eV": {"value": 3.2e-14, "with_the_methods'_highest_and_lowest_ionisation_energies": [3.2e-14, 3.3e-14]}}, "on_G₀W₀'s_levels": {"G₀W₀_levels_[binding_eV,kinetic_eV,electrons,make-up]": [[11.7, 84.7, 2, "55% Ir 5d, 43% F 2p"], [12.1, 64.1, 2, "55% Ir 5d"], [14.4, 92.2, 2, "92% F 2p"], [15.0, 85.9, 4, "89% F 2p"], [15.6, 79.5, 4, "83% F 2p"], [15.8, 78.0, 4, "64% F 2p, 29% O 2p"], [17.0, 67.4, 2, "55% F 2p, 42% Ir 5d"], [17.9, 70.2, 4, "42% F 2p, 30% Ir 5d"], [18.7, 60.8, 2, "44% Ir 5d, 30% F 2p"], [19.1, 72.9, 2, "30% F 2p, 29% O 2p"], [32.5, 86.3, 2, "79% O 2s"], [36.5, 107.4, 4, "93% F 2s"], [37.0, 103.0, 2, "86% F 2s"], [64.8, 61.2, 4, "98% Ir 5p", "DFT's"], [66.7, 60.4, 2, "96% Ir 5p", "DFT's"], [108.8, 47.0, 2, "98% Ir 5s", "DFT's"], [527.7, 793.9, 2, "100% O 1s", "DFT's"], [674.4, 1012.9, 6, "100% F 1s", "DFT's"]], "BEB_cross_section_Å²": {"12 eV": 0.0117, "15 eV": 0.336, "20 eV": 1.86, "30 eV": 4.9, "50 eV": 8.04, "70 eV": 9.29, "100 eV": 9.83, "200 eV": 8.89, "500 eV": 5.82, "1000 eV": 3.69}, "its_peak": {"eV": 106, "Å²": 9.84}, "BEB_rate_coefficient_for_Maxwellian_electrons_m³_per_s": {"kT = 2 eV": 5.8e-17, "kT = 3 eV": 7.2e-16, "kT = 5 eV": 6.7e-15, "kT = 10 eV": 4.7e-14}, "agreement": "Its first level, at 11.74 eV, is 2% below ωB97M-V's vertical ionisation energy without its spin–orbit shift. Its peak is 24% above that on Hartree–Fock's levels, and its rate at kT = 3 eV is 99% above theirs."}, "in_ωB97M-V": {"dipole_moment_D": 1.86, "mean_polarisability_Å³": 6.31}, "atoms_in_ωB97X-D3(BJ)_Å": "Ir 0.000 0.000 0.000; O -1.269 0.805 -0.634; F 0.217 0.802 1.675; F 1.825 -0.168 0.138; F 0.229 -1.428 -1.185", "notes_on_the_results": {"doubts": ["In the reference determinant of CCSD(T), IrOF3⁺ at the neutral's structure is a mixture of spins (⟨S²⟩ is 0.99, against 0.75 for a pure doublet), which makes CCSD(T) and B2GP-PLYP-D3(BJ) less sure."]}, "run_times": ["ωB97X-D3(BJ) relaxations of a neutral species, with its vibrations, and its single points in four functionals and with spin–orbit coupling, and its ions at that structure, its Hartree–Fock orbitals and its dipole in small fields, in PySCF (5 atoms): 1,704 s on 4 vCPUs (AMD EPYC).", "ωB97X-D3(BJ) single points of a neutral and its cation, with the neutral's Hartree–Fock orbitals and G0W0 levels, in PySCF (5 atoms): 47 s on 4 vCPUs (AMD EPYC)."]}